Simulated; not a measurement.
{"formula": "Sr4Ca5", "space_group": "I4/mmm", "property": "relaxed structure and formation energy", "method": {"name": "r²SCAN", "program": "dft", "known_error": "On alloys and other crystals with few anions or none in our tests, it missed measured formation enthalpies by 0.05 eV per atom and volumes by 1.5% on average. Its competing phases and elements may have used any of our builds. Put on one zero, their energies agreed within 0.13 meV per atom in nine of ten, but about one magnetic run in fifty ended in another state."}, "notes": ["A learned potential took the relaxation's first steps, and DFT finished it. No distortion of lower symmetry was looked for, except any that an order of spins or orbitals brings, so the crystal may be unstable against one.", "The hull is built from a list of measured and predicted phases of these elements, in the same method. Most of those were relaxed by a learned potential and then loosely by DFT, which in a few left the potential's cell as it was.", "The states at the Fermi level are averaged over about 0.1 eV.", "A label such as Ca1 counts that element's sites, in the structure's order.", "The formation energy is relative to fcc Sr (ferromagnetic in r²SCAN, unlike the real metal; the moments lower that metal by about 8 meV per Sr atom) and fcc Ca.", "Our list of phases has no other structure of this formula, so none was compared."], "caution": "Some of these results are doubtful; see the notes after them.", "values": {"formation_energy_eV_per_atom": 0.019, "energy_above_hull_meV_per_atom": 26, "cohesive_energy_eV_per_atom": 1.94, "band_gap_eV": 0.0, "states_at_fermi_level_per_eV_per_atom": 1.07, "unenhanced_sommerfeld_coefficient_mJ_per_K2_per_mol_of_atoms": 2.53, "density_g_per_cm3": 2.08, "volume_Å3_per_atom": 48.87, "magnetic_order": "ferromagnetic", "kind_of_order_is_decided_in_this_method": false, "net_moment_μB_per_formula_unit": 1.35, "dimensions_of_bonding": 3, "is_polar": false, "nearest_neighbours_Å": {"Sr–Ca": 3.99, "Ca–Ca": 4.01}, "neighbours": {"Sr": "7 Ca (1 at 3.99, 4 at 4.06 and 2 at 4.14 Å) and 5 Sr (4 at 4.21 and 1 at 4.29 Å) [cuboctahedron]", "Ca1": "4 Sr at 3.99 Å and 8 Ca at 4.07 Å [cuboctahedron]", "Ca2": "6 Ca (2 at 4.01, 2 at 4.07 and 2 at 4.19 Å) and 6 Sr (4 at 4.06 and 2 at 4.14 Å) [cuboctahedron]"}, "lowest_mixture_of_other_formulas": [{"formula": "Sr2Ca", "space_group": "P-3m1", "share_of_atoms": 0.667, "formation_energy_eV_per_atom": -0.01, "structure_is_from": "our own calculations"}, {"formula": "Ca", "share_of_atoms": 0.333}], "energy_above_that_mixture_meV_per_atom": 26}, "structure": {"cell": {"a": 12.277, "c": 5.836}, "sites": [["Sr", "8i", 0.3252, 0, 0], ["Ca", "2a", 0, 0, 0], ["Ca", "8h", 0.3367, 0.3367, 0]], "relaxed_in": "r²SCAN", "before_relaxation": {"source": "a calculated one from the Alexandria database", "space_group": "I4/mmm", "cell": {"a": 12.156, "c": 5.774}, "sites": [["Sr", "8i", 0.3256, 0, 0], ["Ca", "2a", 0, 0, 0], ["Ca", "8h", 0.3364, 0.3364, 0]]}}, "notes_on_the_results": {"notes": ["The relaxed crystal is itself among the listed phases, one from Alexandria.", "The magnetic order is undecided, since the lowest states are too close to rank with confidence. DFT often gives a metal weak moments that the real one lacks, so this one's may not be real."]}, "run_times": {"relaxation_and_ground_state": ["The learned potential PET-MAD, first guess at the structure, which DFT may not use (9 atoms): 9 s on 4 vCPUs (AMD EPYC).", "r²SCAN single point, 9 runs (9 atoms): from 10 s (81 k-points, light settings) to 63 s (81 k-points, spin-polarised, light settings) on 4 vCPUs (AMD EPYC), summing to 4.8 min.", "r²SCAN single point, 3 runs (18 atoms, 48 k-points, spin-polarised, light settings): 11 to 33 s each on 16 vCPUs (AMD EPYC), summing to 69 s.", "r²SCAN relaxation, 4 runs (9 atoms): from 9 s (192 k-points, 2 steps) to 30 s (81 k-points, spin-polarised, 5 steps) on 16 vCPUs (AMD EPYC), summing to 90 s.", "r²SCAN single point with band energies (9 atoms, 192 k-points, bands at 82 k-points, spin-polarised): 39 s on 16 vCPUs (AMD EPYC).", "Together these used 73 vCPU-minutes."]}}